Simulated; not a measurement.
{"formula": "FeON", "space_group": "I4/mmm", "property": "phonon spectrum", "method": {"name": "harmonic phonons by finite displacements in r²SCAN", "program": "The DFT code for the forces and phonopy 4.13 for the interpolation, with our own scripts for the force constants and sums", "known_error": "In our tests of r²SCAN on magnetic insulators, mostly with a U, the highest optical frequency at Γ, without any longitudinal shift, was typically 1% from the measured one and at worst 35% (17 crystals), and the entropy, which lacks the spins' part, up to 22% too low (4)."}, "notes": ["The force constants are from frozen waves at 14 distinct wavevectors, on a superlattice that is at least 8 Å across. 2 further waves were calculated apart, and the interpolation doesn't use them.", "Its magnetic state has less symmetry than its space group, as has any distortion that comes with it, which can split modes, and where it makes two kinds of one named point, the softer is listed.", "The sums over the modes are given whether or not the crystal survives to each temperature, and leave out anharmonicity, thermal expansion and the spins' part.", "An instability between the calculated wavevectors could be missed, as could a weak one to a uniform strain.", "The Debye temperature is that of a Debye spectrum with the same mean frequency, and can lie far from the usual one, which rests on the sound waves.", "The dispersion's lines are in the reciprocal axes of the conventional cell, and run from Γ up to the wave that doubles the primitive cell. A point with * is interpolated, which is least sure for the lowest branches, and can make a real mode imaginary. On a superlattice under 10 Å across, a low mode with * can be off by half or more, as one was in our test of HfVGe. The moments make some equivalent directions unlike. Each line is only one of those, and its indices don't say which. Here the interpolation may well make the lowest modes too soft. Without the LO–TO splitting, its longitudinal modes may be too low at ζ = 0, and any interpolated point is less sure.", "A negative frequency is an imaginary one.", "Wavevectors q are in the reciprocal axes of the conventional cell.", "The remaining notes are on the crystal's structure and ground state.", "r²SCAN can choose the wrong magnetic order, or give one to a crystal that really has none."], "caution": "Some of these results are doubtful; see the notes after them.", "values": {"has_imaginary_modes": false, "highest_frequency_cm-1": 2041, "optical_frequencies_at_gamma_cm-1": [106, 131, 158, 172, 237, 286, 288, 298, 329, 332, 374, 411, 429, 522, 2040], "frequencies_at_zone_boundary_cm-1": {"q = (0, 0, 1)": [38, 49, 102, 118, 162, 172, 196, 202, 212, 306, 332, 349, 351, 409, 427, 463, 552, 2041], "q = (1/2, 0, 1/2)": [103, 109, 147, 156, 191, 227, 239, 278, 310, 313, 318, 330, 348, 373, 424, 542, 553, 1969], "q = (1/2, 1/2, 0)": [145, 192, 195, 234, 237, 251, 253, 266, 322, 325, 332, 378, 404, 410, 503, 504, 504, 1933]}, "dispersion_cm-1": {"(ζ, 0, 0)": {"ζ = 0": [0, 0, 0, 106, 131, 158, 172, 237, 286, 288, 298, 329, 332, 374, 411, 429, 522, 2040], "ζ = 1/4*": [-45, 80, 91, 170, 180, 219, 220, 271, 281, 303, 306, 343, 344, 377, 417, 474, 548, 2001], "ζ = 1/2": [104, 109, 146, 156, 165, 220, 248, 272, 309, 320, 320, 329, 354, 368, 427, 539, 554, 1968], "ζ = 3/4*": [-95, 88, 142, 167, 180, 210, 229, 236, 256, 325, 327, 330, 366, 367, 446, 507, 555, 2001], "ζ = 1": [38, 49, 102, 118, 162, 172, 196, 202, 212, 306, 332, 349, 351, 409, 427, 463, 552, 2041]}, "(ζ, ζ, 0)": {"ζ = 0": [0, 0, 0, 106, 131, 158, 172, 237, 286, 288, 298, 329, 332, 374, 411, 429, 522, 2040], "ζ = 1/8*": [50, 88, 125, 140, 160, 184, 193, 254, 291, 299, 318, 336, 360, 368, 416, 438, 526, 2019], "ζ = 1/4": [111, 152, 182, 199, 206, 218, 228, 245, 295, 324, 338, 355, 367, 378, 457, 494, 524, 1975], "ζ = 3/8*": [137, 186, 205, 225, 229, 242, 253, 274, 291, 326, 330, 379, 386, 396, 492, 510, 516, 1943], "ζ = 1/2": [145, 192, 195, 234, 237, 251, 253, 266, 322, 325, 332, 378, 404, 410, 503, 504, 504, 1933]}, "(0, 0, ζ)": {"ζ = 0": [0, 0, 0, 106, 131, 158, 172, 237, 286, 288, 298, 329, 332, 374, 411, 429, 522, 2040], "ζ = 1/4*": [13, 17, 57, 106, 129, 159, 172, 232, 285, 294, 320, 337, 371, 372, 411, 432, 531, 2040], "ζ = 1/2": [26, 32, 104, 104, 125, 159, 172, 222, 270, 308, 313, 344, 366, 410, 428, 459, 551, 2041], "ζ = 3/4*": [35, 44, 103, 120, 148, 161, 172, 215, 243, 308, 323, 348, 357, 409, 422, 472, 562, 2041], "ζ = 1": [38, 49, 102, 118, 162, 172, 196, 202, 212, 306, 332, 349, 351, 409, 427, 463, 552, 2041]}}, "density_of_states": {"bin_width_cm-1": 200, "percent_of_modes": [23, 52, 19, 0, 0, 0, 0, 0, 0, 4, 1]}, "mean_frequency_cm-1": 389, "mean_frequency_by_element_cm-1": {"Fe": 211, "O": 373, "N": 584}, "debye_temperature_of_the_mean_frequency_K": 747, "widest_gap_cm-1": 1369, "branch_groups": [{"branches": 17, "range_cm-1": [0, 563], "kinetic_energy_percent": {"Fe": 35, "O": 35, "N": 29}}, {"branches": 1, "range_cm-1": [1932, 2041], "kinetic_energy_percent": {"N": 100}}], "zero_point_energy_meV_per_atom": 72.4, "vibrational_free_energy_meV_per_atom": {"50 K": 72, "100 K": 71, "200 K": 62, "298 K": 46, "600 K": -42, "1000 K": -213}, "vibrational_entropy_J_per_K_mol_atoms": {"50 K": 0.9, "100 K": 4.2, "200 K": 12.6, "298 K": 19.8, "600 K": 34.8, "1000 K": 46.7}, "isochoric_heat_capacity_J_per_K_mol_atoms": {"50 K": 2.2, "100 K": 8.0, "200 K": 16.2, "298 K": 19.6, "600 K": 22.7, "1000 K": 23.9}, "isochoric_specific_heat_at_298_K_J_per_g_K": 0.685, "mean_on_site_force_constant_N_per_m": {"Fe": 175, "O": 141, "N": 611}, "rms_displacement_along_one_axis_at_298_K_Å": null, "rms_displacement_along_one_axis_at_0_K_Å": null, "rms_displacement_by_axis_at_298_K_Å": null}, "structure": {"cell": {"a": 2.929, "c": 14.755}, "sites": [["Fe", "4e", 0, 0, 0.1663], ["O", "4e", 0, 0, 0.3119], ["N", "4e", 0, 0, 0.0387]], "relaxed_in": "r²SCAN", "starting_structure": "a calculated one from the Alexandria database"}, "ground_state": {"method": "r²SCAN", "program": "dft", "energy_above_hull_meV_per_atom": 151, "magnetic_order": "antiferromagnetic"}, "notes_on_the_results": {"notes": ["Those differ slightly, which adds to the error of any difference between the runs, and can by itself fail a check.", "No Born charges could be had, so the LO–TO splitting is left out near Γ, and the top of each band of modes may be too low. So may the highest frequency, and any gap between the bands may be too wide or not be real.", "No mode is imaginary at the wavevectors that were calculated. Between them the interpolation dips to 101i cm⁻¹ in a few modes, which is probably its own error. Calculated directly at q = (1/3, 0, 1), where it gave 92i, the lowest mode is 62 cm⁻¹. At its other dips, calculated directly, the lowest mode is 50 cm⁻¹ at q = (1/6, 0, 1/2).", "The zone's boundary is listed only where a wave doubles the cell. The softest mode there has 80% of its kinetic energy on Fe and 17% on O, and moves the atoms mostly perpendicular to c. Fe moves furthest.", "The displacements are unsettled and may be far off, and the sums at 50 to 200 K are less sure than the rest, since they rest on the longest waves, which the interpolation makes too soft.", "The forces are those of its calculated antiferromagnetic order at 0 K.", "The remaining notes are on the crystal's structure and ground state.", "The crystal's relaxation began in space group Fmmm with 6 atoms in the primitive cell, and ended within 0.03 Å of the higher symmetry of space group I4/mmm.", "In its magnetic order, a distortion strains the crystal by up to 0.5% and shifts atoms by up to 0.01 Å, which is averaged out in the structure that is given.", "Without a U, the gap in r²SCAN of a compound with moments on an open d shell can be several times too narrow."]}, "run_times": {"this_property": ["r²SCAN single point, 133 runs (spin-polarised): from 15 s (12 atoms, 576 k-points) to 7.9 min (48 atoms, 128 k-points) on 16 vCPUs, summing to 7.0 h.", "PBEsol+U single point, 9 runs (12 atoms, spin-polarised): from 12 s to 40 s (both of those: 84 k-points) on 4 vCPUs (Intel Xeon), summing to 3.9 min.", "PBEsol+U single point (12 atoms, 384 k-points, spin-polarised): 52 s on 16 vCPUs (Intel Xeon).", "PBEsol+U search for the lowest filling of the orbitals, 3 runs (12 atoms, 20 k-points, spin-polarised, light settings): 14 to 37 s each on 4 vCPUs (Intel Xeon), summing to 85 s.", "PBEsol+U single point (12 atoms, 84 k-points, spin-polarised): 80 s on 4 vCPUs (Intel Xeon).", "PBEsol+U single point (12 atoms, 84 k-points, spin-polarised): 1.9 min on 16 vCPUs (Intel Xeon).", "PBEsol+U relaxation, 3 runs (12 atoms, spin-polarised): from 19 s (150 k-points, 2 steps) to 65 s (160 k-points, 18 steps) on 16 vCPUs (Intel Xeon), summing to 2.2 min.", "PBEsol+U single point with band energies, 2 runs (12 atoms, 336 k-points, spin-polarised): 13 s (bands at 37 k-points) and 57 s (bands at 467 k-points) on 16 vCPUs.", "PBEsol+U DFPT permittivity and Born charges with their ground state (12 atoms, 336 k-points, further k-points of its own for the field's response, spin-polarised): 4.0 min on 16 vCPUs (Intel Xeon).", "phonopy, phonon spectrum and thermal properties from given force constants (6 atoms): 2 s on 4 vCPUs (AMD EPYC).", "phonopy, phonon density of states from given force constants (6 atoms): 2 s on 4 vCPUs (AMD EPYC).", "phonopy, phonon dispersion from given force constants (6 atoms): 2 s on 4 vCPUs (AMD EPYC).", "Together these used 114 vCPU-hours."]}}